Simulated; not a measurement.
{"formula": "CaAu5", "space_group": "F-43m", "property": "surface energy and work function", "of": {"face": "(1 1 0)", "terminations": ["2 Au, with CaAu3 at 1.38 Å beneath it as cut", "CaAu3, with 2 Au at 1.38 Å beneath it as cut"]}, "method": {"name": "r²SCAN on a slab", "program": "our DFT code", "known_error": "In our r²SCAN tests, work functions were 0.2 eV too low on average and up to 0.7 (37 faces of 16 crystals), and five elements' mean surface energies within 21% of measurement; compounds' are untested."}, "notes": ["The surface stress is rough: in our test on one face of a metal, it went from 0.8 to 1.9 N/m with the mesh and the thickness.", "The cut breaks 30.3 Au–Au (2.75 to 3.23 Å) and 21.0 Ca–Au (3.23 to 3.37 Å) bonds per nm², for the two new faces together.", "The slab's two sides differ, so its energy and stress are their means, and any pair of numbers is in the order of the terminations.", "The slab is bare and stoichiometric. A learned potential (PET-OMat) chose its cut and starting positions, from which r²SCAN relaxed it, with its middle held. A reconstruction may have been missed, and no other thickness was tried.", "The values leave out spin–orbit coupling."], "caution": "Some of these results are doubtful; see the notes after them.", "structure": {"cell": {"a": 7.794}, "sites": [["Ca", "4a", 0, 0, 0], ["Au", "4c", 0.25, 0.25, 0.25], ["Au", "16e", 0.6247, 0.6247, 0.6247]], "relaxed_in": "r²SCAN", "starting_structure": "a calculated one from the Materials Project", "slab": {"atoms": 30, "thickness_A": 13.8, "surface_cell": {"a": 5.51, "b": 7.79, "gamma": 90.0}}}, "values": {"mean_surface_energy_J_per_m2": 0.85, "work_function_eV": [4.81, 3.64], "mean_tensile_surface_stress_averaged_over_directions_N_per_m": 1.0, "outer_atoms_move_out_from_slab_middle_A": [{"Au": {"least": -0.37, "greatest": -0.22}}, {"Au": {"least": -0.42, "greatest": -0.22}, "Ca": -0.22}]}, "ground_state": {"method": "r²SCAN", "program": "our DFT code", "energy_above_hull_meV_per_atom": 1, "magnetic_order": "none"}, "notes_on_the_results": {"notes": ["Relaxing forms new Au–Au bonds of 2.80 Å in place of severed ones.", "It moves Au atoms by up to 1.7 Å, so the values are of a face that has rearranged, and may no longer end as it was cut.", "Another cut of this face gives 0.93 J/m².", "The remaining notes are on the crystal's structure and ground state.", "Only estimates put some other structures of this formula higher, so one may still be lower. They rest partly on a stored DFT result in VASP's r²SCAN+rVV10, shifted by a fit to the scale of our DFT code's r²SCAN, and partly on a structure that a learned potential relaxed, and DFT didn't."]}, "run_times": {"this_property": ["The learned potential PET-OMat, first guess at the structure, which DFT may not use (6 atoms): 9 s on 4 vCPUs (AMD EPYC).", "The learned potential PET-OMat, screening and relaxations of candidate slabs, 3 runs (at most 112 atoms): from 32 s (1 face) to 2.9 min (7 faces) on 16 vCPUs, summing to 4.8 min.", "Our DFT code, r²SCAN relaxation in a fixed cell, 6 runs (cell with vacuum): from 21 s (18 atoms, 49 k-points, 4 steps) to 2.6 min (30 atoms, 35 k-points, 6 steps) on 16 vCPUs (AMD EPYC), summing to 7.4 min.", "Our DFT code, r²SCAN single point, 8 runs: from 20 s (18 atoms, 100 k-points, cell with vacuum) to 2.7 min (30 atoms, 70 k-points, cell with vacuum) on 16 vCPUs, summing to 11 min.", "Our DFT code, r²SCAN single point, 3 runs (6 atoms): from 69 s (1,500 k-points) to 2.1 min (1,680 k-points) on 4 vCPUs (AMD EPYC), summing to 4.5 min.", "Together these used 6.6 vCPU-hours.", "These runs were for 6 cuts of its faces together."]}}